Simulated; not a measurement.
{"material": "amorphous B₇₈N₂₂ at 2.094 g/cm³", "nominal_atomic_percent": {"B": 78.0, "N": 22.0}, "how_its_cells_were_made": "Learned potentials (NEPs) cooled 6 melts of about 100 atoms (starting temperature 3100 to 3300 K) at 6.8 to 28 K/ps, at the stated density. Of several coolings of each, the amorphous one of lowest energy was annealed by the learned potential PET-MAD. The amorphous ones were 5 from NEP89. VASP, in r²SCAN+rVV10 without spin, then relaxed each glass's atoms at 0 K. Springs hindered gas molecules from forming while it was hot. The density is an input. So fast a quench leaves far more dangling bonds than a real film has, and the composition may really crystallise or unmix.", "caution": "Some of these results are doubtful; see the notes after them.", "remarks": ["Some of these results are doubtful; see the notes after them."], "cell": "Number 4 of 5. One cell's values scatter about the glass's.", "atoms_in_the_cell": {"B": 78, "N": 22}, "structure": {"method": "A learned potential's quench, last relaxed in r²SCAN+rVV10 by our DFT code.", "cubic_cell_side_angstrom": 9.701, "positions_angstrom": {"B": [[7.81, 5.54, 6.26], [7.6, 6.68, 3.82], [7.49, 9.61, 4.42], [6.17, 0.34, 5.57], [1.4, 8.57, 2.09], [0.5, 7.29, 8.2], [4.11, 2.19, 8.56], [4.09, 7.6, 0.16], [7.2, 1.75, 5.11], [7.5, 5.51, 8.82], [8.49, 7.18, 1.41], [4.49, 3.25, 6.16], [5.5, 6.96, 8.47], [4.07, 8.48, 4.45], [2.42, 6.96, 2.46], [7.19, 7.64, 0.4], [4.64, 9.45, 7.66], [5.5, 2.1, 5.11], [9.42, 3.34, 2.3], [4.16, 0.09, 3.06], [1.84, 3.62, 6.15], [1.29, 7.66, 3.63], [3.75, 5.87, 2.6], [4.07, 7.71, 2.84], [2.96, 1.65, 1.25], [7.49, 1.31, 3.45], [7.04, 5.21, 4.62], [4.57, 5.97, 0.72], [7.77, 9.66, 2.58], [4.33, 8.96, 1.55], [9.14, 7.06, 5.93], [8.35, 2.7, 5.94], [2.23, 8.7, 4.78], [8.14, 8.07, 2.98], [8.8, 5.27, 3.81], [6.81, 6.84, 5.39], [9.42, 8.62, 1.81], [4.38, 4.74, 5.29], [5.51, 9.06, 0.28], [3.39, 2.9, 3.38], [4.59, 3.48, 0.97], [2.9, 7.23, 4.13], [6.26, 2.48, 3.62], [4.03, 4.54, 3.64], [1.82, 6.27, 6.3], [4.99, 3.3, 2.67], [8.1, 8.01, 4.88], [4.77, 6.2, 6.33], [5.18, 7.85, 5.64], [8.63, 5.52, 1.41], [8.53, 0.28, 1.11], [1.92, 0.09, 3.35], [0.55, 0.01, 8.28], [8.38, 4.29, 5.13], [8.72, 8.49, 0.23], [9.52, 5.45, 5.51], [1.51, 8.69, 6.27], [0.59, 4.99, 7.92], [6.9, 7.11, 2.14], [9.04, 3.8, 9.66], [2.9, 8.08, 1.22], [9.49, 6.92, 4.22], [5.23, 6.69, 2.13], [8.35, 3.69, 7.28], [2.7, 0.02, 1.65], [9.38, 1.53, 0.42], [7.08, 9.38, 0.51], [0.7, 2.45, 8.05], [5.72, 4.19, 4.22], [4.68, 4.6, 8.35], [9.29, 2.62, 4.71], [4.72, 1.68, 3.52], [3.33, 6.39, 5.5], [1.34, 1.67, 3.11], [3.08, 3.57, 5.01], [3.27, 0.31, 4.52], [2.48, 1.16, 7.19], [3.77, 1.94, 4.99]], "N": [[1.77, 2.51, 7.12], [0.66, 6.03, 8.78], [4.84, 8.32, 8.72], [9.63, 8.5, 8.74], [4.5, 3.32, 7.69], [9.58, 3.67, 8.26], [1.53, 0.01, 7.2], [3.77, 0.93, 7.84], [4.67, 4.69, 0.13], [5.48, 9.2, 6.48], [7.54, 4.86, 7.54], [6.79, 6.75, 9.02], [0.84, 7.4, 6.7], [1.07, 4.96, 6.44], [9.43, 2.87, 0.95], [9.1, 4.71, 2.51], [3.91, 2.35, 0.32], [2.39, 2.42, 2.38], [4.9, 5.88, 7.7], [0.29, 1.32, 8.83], [0.1, 2.45, 3.42], [8.15, 4.86, 0.22]]}}, "density": {"method": "It's an input.", "g_per_cm3": 2.09}, "pressure": {"method": "The static pressure at that density, in r²SCAN+rVV10 by our DFT code.", "known_error": "It was within 1.5 GPa of VASP's in 19 films. It depends on the quench, and isn't a prediction of a deposited film's stress.", "gpa": -3.2}, "thermal_conductivity": {"method": "Calculated by the harmonic theory of Allen and Feldman, in r²SCAN+rVV10 without spin, by our plane-wave PAW DFT code. That relaxed the cell's atoms again at its volume, to 0.003 eV/Å, and found its force constants by perturbation theory, at 500 eV and the k-point (¼, ¼, ¼). They were interpolated to 4×4×4 wavevectors, with the long-ranged forces of the Born charges. A mode's diffusivity sums its couplings to the others by the heat flux, and we gave that sum's delta function a Gaussian's standard deviation of 2.2 meV, which is four spacings of the lower half of the modes. The modes have Bose–Einstein statistics, and the structure is frozen at every temperature. Anharmonicity, the long free paths of sound waves, any electrons' heat and a film's interfaces are left out.", "known_error": "It failed its check, and can read far too low. For 17 films of silicon nitride, silicon and carbon at room temperature, it gave a median 0.7 of the measured value, and 0.4 to 1.0 for eight in ten. It told them apart no better than one constant does. Hydrogenated silicon came out at a third of the measured value, and a bulk diamond-like carbon at under a tenth. Three carbon films read 0.8 to 1.5 at room temperature, and 0.4 to 0.9 at 100 K.", "cautions": ["Some of these results are doubtful; see the notes after them."], "at_300_k_w_per_m_k": 1.41, "along_x_y_and_z_at_300_k_w_per_m_k": [1.02, 1.72, 1.51], "by_temperature_w_per_m_k": {"100 K": 0.425, "150 K": 0.729, "200 K": 1.0, "250 K": 1.23, "300 K": 1.41, "400 K": 1.67, "500 K": 1.83, "600 K": 1.93}, "notes_on_the_results": {"cautions": ["In this cell, halving or doubling the Gaussian changes the value at 100 K by 18%."]}}, "dielectric_response": {"method": "Perturbation theory in r²SCAN+rVV10 by our DFT code, on a shifted 2×2×2 mesh, with the ions' part from the harmonic modes at Γ. One soft mode can dominate that part in a cell.", "known_error": "These weren't checked against measurements, and defect levels in a quenched cell's gap can inflate them. In 16 cells the electronic constant was a median 7% above that of a method in VASP, and the static one 11%.", "electronic_dielectric_constant": 7.8, "static_dielectric_constant": 10.3, "mean_born_charges_e": {"B": 0.69, "N": -2.45}}, "notes_on_the_results": {"caution": ["Some or all of this glass's cells have partly unmixed, into domains about as wide as a cell. So the values can depend on the cell's size, and needn't be a uniform glass's."], "remarks": ["1 of the 6 melts ended with crystallites or stacked layers, and is left out."]}, "run_times": ["r²SCAN+rVV10 relaxation, perturbation theory with a field and Allen–Feldman sums in our DFT code (100 atoms): 412 s on 16 vCPUs (AMD EPYC)."]}